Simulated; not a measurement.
{"formula": "Ta3N5", "space_group": "Cmcm", "property": "an insulator's quasiparticle gap, as photoemission measures it", "method": {"name": "G₀W₀, starting from the crystal as relaxed in r²SCAN", "program": "dft", "settings": {"start": "PBE"}, "as_run": ["G₀W₀ from PBE, by the DFT code, on the structure that r²SCAN relaxed in the DFT code, with the screening's full dependence on frequency and without spin–orbit coupling or phonons."], "by_quantity": ["band gap, least direct gap: G₀W₀ from PBE"], "in_general": "One step of many-body perturbation theory corrects a starting functional's band edges for screened exchange and correlation. Excitons, phonons and spin–orbit coupling, which usually lower absorption edges, are left out. Started from r²SCAN it averaged 0.1 eV above 24 simple solids' measured gaps, and started from HSE06 0.3, scattering by 0.2. From r²SCAN, shallow filled d levels left gaps too narrow, by 1.4 eV in CuCl and 0.5 in ZnO, probably partly because our basis is incomplete. The DFT code calculates the quasiparticle levels. Our own scripts extrapolate them in plane waves and k-points, interpolate the corrections onto the crystal's denser bands, and for heavy atoms may estimate spin–orbit coupling from its effect in r²SCAN.", "caveats": ["One step of GW depends on its start. From PBE it usually leaves gaps too narrow, most with shallow filled d levels, or where it more than doubles PBE's gap."]}, "notes": ["G₀W₀ from PBE, by the DFT code, on the structure that r²SCAN relaxed in the DFT code, with the screening's full dependence on frequency and without spin–orbit coupling or phonons."], "caution": "Some of these results are doubtful; see the notes after them.", "structure": {"cell": {"a": 3.873, "b": 10.26, "c": 10.296}, "sites": [["Ta", "4c", 0, 0.1968, 0.25], ["Ta", "8f", 0, 0.1334, 0.56], ["N", "4c", 0, 0.7631, 0.25], ["N", "8f", 0, 0.047, 0.1188], ["N", "8f", 0, 0.3079, 0.0741]], "relaxed_in": "r²SCAN", "starting_structure": "a measured one from the Crystallography Open Database"}, "values": {"band_gap_by_G₀W₀_from_PBE_in_eV": 2.05, "least_direct_gap_by_G₀W₀_from_PBE_in_eV": 2.31, "excess_of_the_least_direct_gap_over_the_band_gap_by_G₀W₀_from_PBE_in_eV": 0.26}, "notes_on_the_results": {"notes": ["Band gap by G₀W₀: 2.05 eV, indirect, from a point near k = (0.29, 0, 0) to the zone-boundary point k = (0, 1, 0). The least direct gap is 2.31 eV, at a point near k = (0, 0.5, 0). Here k is in the reciprocal axes of the conventional cell.", "In PBE, G₀W₀'s two edge states lie 1.26 eV apart. With bare exact exchange in place of PBE's exchange and correlation they would lie 9.1 eV apart, so screening takes back 7.0 eV. The quasiparticles' weights Z are 0.75 at the top and 0.78 at the bottom.", "Convergence: 24 k-points, with the screening and the empty bands cut off at 100 eV, give an unconverged 1.70 eV. Extrapolating the mesh, from 12 and 24 points, changes that by +0.03 eV. Extrapolating the basis, by runs with harder PAW files and cutoffs of up to 260 eV on a coarser mesh, and by a remainder that is fitted to higher cutoffs in small cells, changes it by +0.32 eV. An edge lies between the mesh's points, where the correction is interpolated. The numerical error is about ±0.07 eV, mostly from the basis.", "Spin–orbit coupling changes r²SCAN's gap by under 0.02 eV."], "on_the_method": {"caveats": ["An edge lies between the mesh's points, where the correction is interpolated. The numerical error is about ±0.07 eV, mostly from the basis."], "uncertainty_of_the_calculation": {"band gap": "0.07 eV"}}}, "run_times": {"this_calculation": ["G₀W₀@PBE quasiparticle energies with their ground state, 5 runs (16 atoms): from 31 s (4 k-points, 528 bands, 100 eV screening cutoff) to 7.7 min (24 k-points, 528 bands, 100 eV screening cutoff) on 4 vCPUs, summing to 15 min.", "G₀W₀@PBE quasiparticle energies with their ground state (16 atoms, 4 k-points, 2,053 bands, 260 eV screening cutoff): 4.0 min on 16 vCPUs (AMD EPYC).", "r²SCAN single point with band energies, 2 runs (16 atoms, 48 k-points): 6 s (bands at 9 k-points) and 7 s (bands at 2 k-points) on 4 vCPUs.", "r²SCAN+SOC single point with band energies (16 atoms, 48 k-points, with a search for the band edges over many further k-points): 16 s on 16 vCPUs (AMD EPYC).", "Together these used 2.2 vCPU-hours."]}}